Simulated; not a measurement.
{"formula": "Tl4VF7", "space_group": "C2/m", "property": "orbital make-up of the electronic states", "method": {"name": "r²SCAN+U (U = 1 eV on V), with Löwdin's projections of the states", "program": "our DFT code", "known_error": "In our tests on eleven compounds of Cr to Ni, VASP's U, which acts on other orbitals than our DFT code's, gave the d states 1 to 9 points more of the valence edge, in one made the lowest empty state another band's, and moved the d states' centre up by up to 0.4 eV and the anion's p down by up to 0.6 in the five where those were compared, while another choice of orbitals often changes a share by 10 to 60% of itself."}, "notes": ["Our DFT code projects the states on free atoms' orbitals, made orthogonal by Löwdin's method, and our own script averages over energy, so counts and shares are approximate.", "A shell's centre is the mean energy of the middle 80% of its filled states, over all its element's atoms, and its marks are the means around their 10% and 90% points. Its count includes its share of the bonds, so a formally empty shell has one too.", "What a shell has below the lowest energy that is counted, as in the 2s bands of N, O and F, is left out, so its count can be short.", "Energies are from the valence-band top, and states are counted down to −12 eV, or −17 for Tl 6s. A shell may have gaps between its marks, so its centre is a mean and needn't be a level. Weight in a distant band can pull a mark far out, and the centre too.", "The U lowers the filled states of the shell that it acts on and raises the empty ones, so these figures depend on its size.", "The shares of the highest filled and the lowest empty state are means over any states that are degenerate with them. Those within 0.3 eV can differ, since a flatter band nearby can outweigh that state.", "The rest of the states lies in shells that aren't named, such as most elements' outer s, or in no orbital, as between the atoms. Most metals' empty p shells aren't projected on, so their neighbours' counts and shares take in part of that weight.", "These states are calculated without spin–orbit coupling, which would split Tl 6p.", "The remaining notes are on the crystal's structure and ground state.", "In our tests on five chlorides and bromides, the gap in r²SCAN with a U was up to 1.5 eV too narrow. We have tested no fluoride, whose gap may be several eV too narrow.", "r²SCAN+U can choose the wrong magnetic order, or give one to a crystal that really has none."], "caution": "The crystal's structure or ground state is in some doubt; see the notes after the results.", "structure": {"cell": {"a": 18.573, "b": 3.994, "c": 6.384, "beta": 100.45}, "sites": [["Tl", "4i", 0.3074, 0, 0.8122], ["Tl", "4i", 0.4123, 0, 0.3738], ["V", "2a", 0, 0, 0], ["F", "2b", 0, 0.5, 0], ["F", "4i", 0.0388, 0, 0.2979], ["F", "4i", 0.0977, 0, 0.9343], ["F", "4i", 0.2803, 0, 0.175]], "relaxed_in": "r²SCAN+U (U = 1 eV on V)", "starting_structure": "a calculated one from the Alexandria database"}, "values": {"filled_shells": {"Tl 6s": {"electrons_per_atom": 1.8, "centre_eV": -3.86, "lower_mark_eV": -6.3, "upper_mark_eV": -1.7}, "Tl 6p": {"electrons_per_atom": 0.5, "centre_eV": -4.3, "lower_mark_eV": -6.2, "upper_mark_eV": -2.0}, "V 3d": {"electrons_per_atom": 2.9, "centre_eV": -2.3, "lower_mark_eV": -6.1, "upper_mark_eV": 0.0}, "F 2p": {"electrons_per_atom": 5.6, "centre_eV": -4.49, "lower_mark_eV": -6.0, "upper_mark_eV": -3.0}}, "shares_within_0.3_eV_of_the_valence_band_top_percent": {"V 3d": 80, "F 2p": 17, "Tl 6p": 1, "the rest": 1}, "shares_within_0.3_eV_of_the_conduction_band_bottom_percent": {"V 3d": 86, "F 2p": 11, "Tl 6p": 3, "the rest": 1}, "shares_of_the_highest_filled_state_percent": {"V 3d": 79, "F 2p": 19, "Tl 6s": 1, "the rest": 1}, "shares_of_the_lowest_empty_state_percent": {"V 3d": 84, "F 2p": 9, "Tl 6p": 6, "the rest": 1}}, "ground_state": {"method": "r²SCAN+U", "program": "our DFT code", "energy_above_hull_meV_per_atom": 17, "magnetic_order": "antiferromagnetic"}, "notes_on_the_results": {"notes": ["The remaining notes are on the crystal's structure and ground state.", "The crystal's relaxation moved far from the starting structure.", "The electrons with a U may settle in several states, and this is the lowest that a search found in this cell."]}, "run_times": {"this_property": ["Our DFT code, r²SCAN+U single point with density of states (24 atoms, 48 k-points, 486-point k-mesh for the density of states, spin-polarised): 87 s on 16 vCPUs (AMD EPYC)."]}}